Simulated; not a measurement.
{"formula": "Ca6VO8", "space_group": "I4/mmm", "property": "Bader charges", "method": {"name": "r²SCAN+U (U = 1 eV on V), with Bader's analysis of the density", "program": "our DFT code", "known_error": "In our tests on over 100 crystals, our DFT code's and VASP's mean charges of an element differed by 0.01 e in the median, and by about 0.3 e at most, in perchlorates, where our DFT code's match a calculation with all the electrons."}, "notes": ["Sites are numbered by element in the order of the structure's list, and are given only where an element's atoms differ by 0.05 e or more.", "A Bader charge is not an oxidation state: in a salt it's usually smaller, and in an alloy it also counts how the atoms share the space.", "Our own script averages the atoms' charges, and gives any maximum of the density on a bond between two like atoms of a non-metal or metalloid to those atoms.", "The remaining notes are on the crystal's structure and ground state.", "r²SCAN+U can choose the wrong magnetic order, or give one to a crystal that really has none.", "A U can give moments to a compound with one d electron that really has none, as it does the metal SrVO₃, and VO₂, whose ions really pair.", "With a U, an order of the d orbitals can distort a crystal far more than it really does."], "caution": "The crystal's structure or ground state is in some doubt; see the notes after the results.", "values": {"mean_charges_e": {"Ca": 1.54, "V": 2.18, "O": -1.43}, "charges_of_unlike_sites_e": {"O1": -1.51, "O2": -1.41, "O3": -1.39}, "mean_basin_volumes_Å3": {"Ca": 11.8, "V": 7.1, "O": 16.1}}, "structure": {"cell": {"a": 6.633, "c": 9.419}, "sites": [["Ca", "4c", 0, 0.5, 0], ["Ca", "8f", 0.25, 0.25, 0.25], ["V", "2a", 0, 0, 0], ["O", "4d", 0, 0.5, 0.25], ["O", "4e", 0, 0, 0.2148], ["O", "8h", 0.2104, 0.2104, 0]], "relaxed_in": "r²SCAN+U (U = 1 eV on V)", "starting_structure": "a calculated one from the Alexandria database"}, "ground_state": {"method": "r²SCAN+U", "program": "our DFT code", "energy_above_hull_meV_per_atom": 27, "magnetic_order": "ferromagnetic", "kind_of_order_is_decided_in_this_method": false}, "notes_on_the_results": {"notes": ["The remaining notes are on the crystal's structure and ground state.", "The crystal's structure is within 0.1 Å of space group Fm-3m.", "The crystal's relaxation began in space group Fm-3m with 15 atoms in the primitive cell, and didn't keep that symmetry.", "The magnetic order is undecided, since the lowest states are too close to rank with confidence.", "The gap depends on the order: in r²SCAN+U and on the same k-points, another state, with opposed spins and no net moment, has a gap that is 0.16 eV wider."]}, "run_times": {"this_property": ["Our DFT code, r²SCAN+U single point with Bader charges (15 atoms, 6×6×6 k-mesh, spin-polarised): 23 s on 16 vCPUs (Intel Xeon)."]}}